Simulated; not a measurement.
{"formula": "HIO3", "space_group": "P2_12_12_1", "property": "band gap", "method": {"name": "HSE06, without phonons or spin–orbit coupling, but for the values that name the coupling", "program": "dft"}, "notes": ["HSE06's band edges were sought on its k-mesh, at points where the ground state's bands lie at or near their edges, and where its own levels pointed to a narrower gap. So a place that symmetry doesn't fix is usually taken from those bands, and is only rough.", "The change that spin–orbit coupling makes to the gap is from HSE06 made self-consistent with it.", "Coordinates of k are in the reciprocal axes of the conventional cell."], "values": {"band_gap_eV": 4.46, "gap_type": "indirect", "valence_top_at": "near k = (0.23, 0, 0)", "conduction_bottom_at": "Γ", "least_direct_gap_eV": 4.53, "least_direct_gap_at": "near k = (0.11, 0, 0)", "band_gap_with_spin_orbit_eV": 4.27, "least_direct_gap_with_spin_orbit_eV": 4.36}, "structure": {"cell": {"a": 5.449, "b": 5.782, "c": 7.587}, "sites": [["H", "4a", 0.2411, 0.1755, 0.3678], ["I", "4a", 0.2102, 0.5916, 0.338], ["O", "4a", 0.0724, 0.9748, 0.2566], ["O", "4a", 0.1, 0.6657, 0.5538], ["O", "4a", 0.16, 0.6968, 0.9203]], "relaxed_in": "r²SCAN+rVV10", "starting_structure": "a measured one, of the deuterated compound, from the Crystallography Open Database"}, "ground_state": {"method": "r²SCAN+rVV10", "program": "dft", "energy_above_hull_meV_per_atom": 0, "band_gap_eV": 3.59, "band_gap_with_spin_orbit_eV": 3.4, "magnetic_order": "none"}, "notes_on_the_results": {"notes": ["At their nearest, the two edges' k-points lie 0.26 Å⁻¹ apart.", "The remaining notes are on the crystal's structure and ground state.", "Its volume ends 5% smaller than in the measured structure from which it began. The calculation leaves out thermal and zero-point expansion."], "on_the_method": {"known_error": "In our tests on crystals other than halides to which it gave 4 to 6 eV, HSE06 missed 14 measured band gaps by 0.4 eV on average, nearly always too narrow, and 28 edges of absorption by as much, either way."}}, "run_times": {"this_property": ["HSE06 single point with band energies, 2 runs (20 atoms): 30 s (3×3×3 k-mesh, bands at 4 k-points) and 35 s (24 k-points, bands at 6 k-points) on 16 vCPUs (AMD EPYC).", "HSE06+SOC single point with band energies (20 atoms, 3×3×3 k-mesh, bands at 4 k-points): 4.0 min on 16 vCPUs (AMD EPYC).", "Together these used 82 vCPU-minutes."]}}